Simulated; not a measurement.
{"material": "amorphous Si₅₆Ca₄₄ oxynitride with 37% N", "family": "silicate glasses and oxynitrides", "design": {"base": "Si", "second": "Ca", "second_percent": 44, "third": null, "third_percent": 0, "fourth": null, "fourth_percent": 0, "nitrogen": 37}, "nominal_atomic_percent": {"Ca": 18.99, "N": 21.03, "O": 35.8, "Si": 24.17}, "method": "One cell of this glass, which learned potentials quenched from the melt and DFT then relaxed. One cell's values scatter about the glass's. Springs kept the hot anions from pairing. So fast a quench leaves more disorder than a real glass has, and the composition may really crystallise or unmix. VASP then calculated the cells in r²SCAN+rVV10 at one k-point, without spin. A cell counts as relaxed if no force is over 0.15 eV/Å. A learned potential proposes how the ions follow a strain or a field, and directions in which it slides are pinned. That can leave one cell's modulus a fifth too high. The moduli are Voigt's averages, an upper bound. Neighbours are counted within 1.32 times the cation's usual distance to its three nearest anions, and their means are over the cations. The mean bond length averages each kind of bond's median. The formation energy is from the elements' crystals and molecules, whose runs had their own cutoff and k-meshes, with no correction. The electrons' responses are plain r²SCAN's. The spectrum is of independent electrons on a finer mesh, with the empty bands raised by HSE06's shift. Tauc's line is fitted where α is 30,000 to 200,000 per cm, and no gap is given where it ends well below the cells' lowest transitions. The index is at 633 nm, from ε∞ in a finite field, with that spectrum's dispersion.", "check_against_measurements": {"summary": "Against measurements on dense films and bulk glasses of oxides and oxynitrides, this method's mean error, and its root-mean-square error in a change, were: density 1% low and 5% (45 cases); Young's modulus 18% low and 21% (29 cases); index 1% high and 3% (34 cases); dielectric constant κ 3% low and 37% (76 cases); Tauc gap 13% low and 23% (31 cases, and 1 with no value). Over amorphous materials of all sorts, they were 1% high and 2% for 50 bond lengths, and 1% high and 13% for 53 coordination numbers. No formation energy or thermal conductivity was compared.", "properties": {"density": {"bar": "met", "least_change_taken_as_resolved": "12%"}, "Young's modulus": {"bar": "missed, with an error in a change of 21% (23% among films), against a bar of 11% and 64% for predicting no change", "least_change_taken_as_resolved": "26%"}, "refractive index": {"bar": "missed, with an error in a change of 4.1% among films, against a bar of 3.5% and 19% for predicting no change", "least_change_taken_as_resolved": "7%"}, "dielectric constant κ": {"bar": "missed, with an error in a change of 37% (45% among films), against a bar of 15% and 90% for predicting no change", "least_change_taken_as_resolved": "57%"}, "Tauc gap": {"bar": "missed, with an error in a change of 23%, against a bar of 9% and 39% for predicting no change", "least_change_taken_as_resolved": "26%"}, "mean bond length": {"bar": "missed, with an error in a change of 2.7% among films, against a bar of 2% and 22% for predicting no change", "least_change_taken_as_resolved": "4%"}, "mean coordination number": {"bar": "missed, with an error in a change of 13% (15% among films), against a bar of 10% and 69% for predicting no change", "least_change_taken_as_resolved": "17%"}}}, "atoms_in_the_cell": {"Ca": 18, "N": 20, "O": 34, "Si": 23}, "density_g_per_cm3": 2.836, "youngs_modulus_gpa": 93.838, "mean_coordination": 4.829, "mean_bond_length_angstrom": 2.075, "formation_energy_ev_per_atom": -2.461, "static_dielectric_constant": 10.405, "refractive_index": 1.78, "tauc_gap_ev": 4.867, "bulk_modulus_gpa": 74.324, "shear_modulus_gpa": 36.383, "electronic_dielectric_constant": 3.092, "hse06_gap_between_levels_at_gamma_ev": 4.304, "failures": [], "structure_from_the_learned_potential": {"cubic_cell_side_angstrom": 10.895, "positions_angstrom": {"Ca": [[9.628, 9.25, 10.625], [6.147, 8.229, 5.588], [8.992, 2.071, 4.516], [1.502, 10.555, 0.742], [9.43, 3.805, 7.864], [3.365, 5.19, 0.605], [3.546, 10.708, 6.814], [1.206, 7.388, 2.793], [7.407, 7.018, 2.348], [1.63, 2.373, 9.32], [6.141, 8.534, 9.822], [5.462, 5.49, 7.94], [6.645, 10.423, 2.831], [6.076, 3.138, 2.075], [0.372, 8.954, 7.202], [7.362, 0.93, 10.489], [3.009, 2.951, 3.605], [7.704, 10.393, 7.235]], "N": [[0.887, 6.791, 0.191], [0.12, 4.966, 3.6], [0.958, 0.017, 6.094], [0.846, 2.623, 4.991], [5.177, 8.105, 7.651], [0.949, 4.626, 9.218], [3.952, 0.888, 4.621], [10.311, 4.604, 0.913], [3.777, 1.219, 10.081], [3.147, 0.931, 1.977], [8.294, 4.344, 2.973], [5.352, 1.985, 6.575], [8.473, 9.043, 3.397], [4.049, 3.57, 8.485], [1.136, 5.209, 6.29], [0.047, 8.556, 4.766], [8.405, 2.587, 0.762], [3.732, 4.048, 5.669], [3.592, 7.21, 2.029], [3.088, 6.165, 7.445]], "O": [[8.546, 8.61, 6.154], [9.559, 4.271, 5.478], [7.593, 5.165, 0.61], [1.979, 10.024, 3.635], [8.957, 0.227, 1.682], [10.367, 0.107, 3.8], [0.084, 2.172, 7.617], [0.759, 7.091, 8.398], [9.422, 5.648, 9.603], [6.256, 2.138, 9.049], [3.05, 6.346, 4.499], [6.163, 10.491, 5.501], [8.895, 6.66, 4.366], [0.842, 9.264, 9.753], [2.554, 8.843, 7.216], [7.141, 4.08, 7.461], [5.661, 6.85, 3.905], [4.974, 3.539, 0.13], [6.83, 6.451, 9.365], [5.762, 0.719, 1.107], [4.467, 4.732, 2.739], [7.878, 9.987, 9.397], [6.633, 1.663, 3.983], [10.577, 2.438, 2.38], [8.399, 7.555, 0.274], [10.81, 1.144, 0.034], [6.002, 8.506, 1.337], [3.073, 7.672, 9.551], [8.05, 1.716, 6.998], [3.846, 9.708, 0.565], [2.583, 1.888, 7.077], [1.916, 3.924, 1.794], [4.466, 9.612, 3.089], [10.796, 9.273, 1.774]], "Si": [[1.46, 5.64, 7.945], [8.057, 6.235, 10.328], [3.902, 2.953, 6.921], [9.677, 9.979, 2.692], [1.439, 7.753, 9.822], [9.304, 5.128, 4.03], [4.184, 0.541, 0.683], [8.69, 4.151, 1.305], [3.563, 7.788, 7.899], [5.562, 1.088, 5.107], [0.382, 3.969, 2.17], [9.267, 8.273, 4.738], [2.866, 5.445, 5.88], [3.388, 10.872, 3.351], [6.717, 2.533, 7.475], [4.708, 2.623, 9.708], [1.028, 1.679, 6.386], [0.376, 4.19, 5.177], [4.436, 8.632, 1.719], [0.031, 5.465, 10.434], [0.664, 10.151, 4.643], [9.768, 1.668, 1.142], [4.275, 6.25, 3.317]]}}, "structure_relaxed_by_dft": {"cubic_cell_side_angstrom": 10.866, "positions_angstrom": {"Ca": [[9.6, 9.239, 10.587], [6.162, 8.203, 5.56], [8.969, 2.049, 4.529], [1.492, 10.531, 0.751], [9.406, 3.793, 7.861], [3.344, 5.157, 0.596], [3.563, 10.664, 6.805], [1.203, 7.376, 2.77], [7.383, 6.985, 2.339], [1.629, 2.357, 9.284], [6.104, 8.527, 9.797], [5.455, 5.484, 7.917], [6.631, 10.402, 2.818], [6.053, 3.129, 2.075], [0.345, 8.928, 7.199], [7.339, 0.916, 10.466], [3.008, 2.937, 3.587], [7.677, 10.357, 7.229]], "N": [[0.911, 6.771, 0.203], [0.105, 4.953, 3.599], [0.954, 0.012, 6.082], [0.863, 2.614, 4.961], [5.162, 8.157, 7.618], [0.967, 4.609, 9.213], [3.948, 0.884, 4.615], [10.277, 4.599, 0.917], [3.766, 1.207, 10.035], [3.141, 0.944, 1.971], [8.25, 4.356, 2.956], [5.351, 1.976, 6.558], [8.441, 8.996, 3.403], [4.042, 3.57, 8.457], [1.139, 5.183, 6.285], [0.054, 8.521, 4.752], [8.37, 2.582, 0.755], [3.724, 4.033, 5.638], [3.576, 7.19, 2.008], [3.1, 6.162, 7.414]], "O": [[8.54, 8.585, 6.167], [9.525, 4.237, 5.475], [7.558, 5.151, 0.587], [1.969, 10.002, 3.612], [8.907, 0.217, 1.679], [10.324, 0.099, 3.801], [0.096, 2.182, 7.585], [0.773, 7.071, 8.385], [9.406, 5.636, 9.568], [6.244, 2.13, 9.033], [3.024, 6.328, 4.469], [6.178, 10.463, 5.456], [8.849, 6.631, 4.4], [0.851, 9.248, 9.74], [2.523, 8.83, 7.202], [7.13, 4.074, 7.458], [5.639, 6.843, 3.887], [4.946, 3.523, 0.138], [6.812, 6.462, 9.328], [5.743, 0.722, 1.104], [4.448, 4.721, 2.719], [7.841, 9.953, 9.379], [6.63, 1.672, 3.963], [10.53, 2.427, 2.384], [8.4, 7.534, 0.287], [10.769, 1.131, 0.035], [5.988, 8.482, 1.321], [3.089, 7.657, 9.525], [8.043, 1.706, 6.984], [3.822, 9.687, 0.558], [2.591, 1.872, 7.047], [1.905, 3.904, 1.797], [4.458, 9.588, 3.075], [10.762, 9.245, 1.769]], "Si": [[1.475, 5.619, 7.933], [8.041, 6.229, 10.292], [3.9, 2.944, 6.895], [9.634, 9.94, 2.691], [1.455, 7.738, 9.807], [9.263, 5.108, 4.028], [4.166, 0.546, 0.673], [8.655, 4.146, 1.296], [3.557, 7.788, 7.869], [5.559, 1.089, 5.086], [0.368, 3.958, 2.173], [9.249, 8.237, 4.741], [2.863, 5.431, 5.858], [3.38, 10.849, 3.34], [6.706, 2.524, 7.461], [4.694, 2.617, 9.677], [1.039, 1.672, 6.356], [0.374, 4.173, 5.169], [4.419, 8.61, 1.704], [0.042, 5.454, 10.416], [0.664, 10.116, 4.632], [9.723, 1.659, 1.144], [4.254, 6.24, 3.294]]}}, "run_times": ["melt and quench on the learned potential PET-MAD-S 1.6 (with VASP's single points, to correct its pressure), 6 runs (95 to 104 atoms): 7,052 to 11,374 s each on 4 vCPUs (AMD EPYC).", "r²SCAN+rVV10 relaxation in VASP, 6 runs (95 to 104 atoms): 307 to 2,074 s each on 16 vCPUs (AMD EPYC, Intel Xeon).", "r²SCAN response to a field in VASP, 4 runs (95 to 104 atoms): 1,967 to 3,442 s each on 16 vCPUs (AMD EPYC).", "r²SCAN+rVV10 force constants in VASP, 4 runs (95 to 104 atoms): 496 to 1,093 s each on 16 vCPUs (AMD EPYC).", "r²SCAN+rVV10 elastic constants in VASP, 6 runs (95 to 104 atoms): 842 to 1,294 s each on 16 vCPUs (AMD EPYC, Intel Xeon).", "HSE06 levels in VASP, 4 runs (95 to 104 atoms): 167 to 222 s each on 16 vCPUs (AMD EPYC, Intel Xeon).", "r²SCAN optical spectrum in VASP, 4 runs (95 to 104 atoms): 691 to 1,163 s each on 16 vCPUs (AMD EPYC, Intel Xeon)."]}